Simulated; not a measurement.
{"formula": "K2PaNbO6", "space_group": "P4mm", "property": "electric field gradients and quadrupole couplings", "method": {"name": "r²SCAN", "program": "dft", "known_error": "In our tests on 74 crystals, 83 quadrupole couplings of various elements lay typically 10% from the measured ones, and within 25% four times in five, though small ones can be far off."}, "notes": ["The gradients are for atoms at rest. Vzz is the tensor's principal value of largest size. A coupling is the size of eQVzz/h, for the isotope's tabulated quadrupole moment Q (Stone, IAEA, INDC(NDS)-0833, 2021). A site's number counts its element's sites in the structure's order. The gradients are calculated with harder PAW data than usual, which can change the gradients at elements other than Pa by about a tenth.", "Spin–orbit coupling is left out, which can move the gradients at and beside Pa. In our tests it moved some heavy elements' by next to nothing, and Bi's in Bi₂Se₃ by over half.", "The remaining notes are on the crystal's structure and ground state.", "Few compounds of Pa have been made, so a missing competing phase is likelier than usual.", "Where empty 5f levels set the gap, that in r²SCAN can be far narrower than a hybrid functional's, and we haven't tested it against measurement.", "With spin–orbit coupling a gap in r²SCAN is usually too narrow, so it needn't be nearer the real one than the gap without."], "structure": {"cell": {"a": 5.865, "c": 4.332}, "sites": [["K", "2c", 0.5, 0, 0], ["Pa", "1a", 0, 0, 0.4778], ["Nb", "1b", 0.5, 0.5, 0.5361], ["O", "1a", 0, 0, 0.9765], ["O", "1b", 0.5, 0.5, 0.9537], ["O", "4d", 0.2623, 0.2623, 0.4689]], "relaxed_in": "r²SCAN", "starting_structure": "a calculated one from the Alexandria database"}, "values": {"sites": {"K": {"Vzz_1e21_V_per_m2": -0.67, "asymmetry": 0.52, "isotope": "39K", "quadrupole_coupling_size_MHz": 0.975, "highest_NQR_line_MHz": 0.509}, "Pa": {"Vzz_1e21_V_per_m2": 0.65, "asymmetry": 0.0, "Vzz_axis": "along c (towards a neighbouring O)"}, "Nb": {"Vzz_1e21_V_per_m2": 12.4, "asymmetry": 0.0, "isotope": "93Nb", "quadrupole_coupling_size_MHz": 95.9, "highest_NQR_line_MHz": 16.0}, "O1": {"Vzz_1e21_V_per_m2": 0.11, "asymmetry": 0.0, "isotope": "17O", "quadrupole_coupling_size_MHz": 0.068, "highest_NQR_line_MHz": 0.02}, "O2": {"Vzz_1e21_V_per_m2": 0.42, "asymmetry": 0.0, "isotope": "17O", "quadrupole_coupling_size_MHz": 0.258, "highest_NQR_line_MHz": 0.078}, "O3": {"Vzz_1e21_V_per_m2": 1.4, "asymmetry": 0.12, "isotope": "17O", "quadrupole_coupling_size_MHz": 0.865, "highest_NQR_line_MHz": 0.259}}}, "ground_state": {"method": "r²SCAN", "program": "dft", "energy_above_hull_meV_per_atom": 9, "magnetic_order": "none"}, "run_times": {"this_property": ["r²SCAN single point with electric field gradients (10 atoms, 250 k-points, 800 eV cutoff): 42 s on 4 vCPUs (Intel Xeon)."]}}